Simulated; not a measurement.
{"formula": "GeSi3", "space_group": "P-4m2", "property": "point defect", "of": {"defect": "C on Ge's site"}, "method": {"name": "r²SCAN supercell at one k-point, searched from several starting structures in PBEsol, corrected for its size, and set against HSE06's band edges, with the energies of the states that are stable or nearly so from a larger supercell of 96 atoms", "program": "VASP 6.6.1, with our DFT code for the band edges and the permittivity, and pydefect 0.10.1 for the correction", "known_error": "This sort of defect wasn't checked systematically, but donors' levels deeper than 0.1 eV were 0.4 eV from measured ones on average, and anion vacancies' 0.6 eV; formation energies were 0.5 eV off for Schottky and Frenkel pairs, nearly all in halides, and a like calculation of neutral oxygen vacancies was 0.8 eV off; those tests had no larger supercell."}, "notes": ["Charges from +2 to −2 were calculated, in a supercell of 48 atoms whose images lie 10.3 Å apart. There, at one mean-value k-point, away from Γ, VASP relaxed twelve defect structures with PBEsol, and then, with r²SCAN, the best at each charge that the defect held. A relaxation stops, often at its first step in the second functional, once it is predicted to gain under 4 meV more in the first or 8 meV in the second, and that gain is counted. One that runs out of steps may have up to 50 meV left. The size correction (after Kumagai and Oba) uses a static permittivity of 12.3.", "An electron that might trap itself beside it wasn't sought. Only the nearest neighbours are listed, so longer bonds may be left out."], "values": {"host_band_gap_eV": 0.93, "stable_charges": [0], "transition_levels": [], "formation_energy_with_fermi_level_at_valence_band_top_eV": {"0": 2.08}, "formation_energy_with_fermi_level_in_mid_gap_eV": 2.08, "growth_for_these_energies": {"favours_the_defect": "most", "chemical_potentials_from_elements_at_0_K_eV": {"C": -0.6, "Ge": 0.0}, "in_equilibrium_with": ["the phases into which the crystal would decompose, in its place", "elemental Si", "solid SiC from the Materials Project"]}}, "structure": {"cell": {"a": 3.885, "c": 5.493}, "sites": [["Ge", "1a", 0, 0, 0], ["Si", "1c", 0.5, 0.5, 0.5], ["Si", "2g", 0, 0.5, 0.2549]], "relaxed_in": "r²SCAN", "starting_structure": "an ordered model of a disordered alloy, made by putting other elements into a structure from the Materials Project or the Crystallography Open Database and relaxing it with the learned potential PET-OMat"}, "ground_state": {"method": "r²SCAN", "program": "our DFT code", "energy_above_hull_meV_per_atom": 8, "magnetic_order": "none"}, "notes_on_the_results": {"notes": ["Aligned by the mean electrostatic potential, HSE06's valence-band top lies 0.23 eV below r²SCAN's, and its conduction-band bottom 0.12 eV above r²SCAN's, whose gap is 0.57 eV with the supercell's settings. Unless it is said below, a deep level stays put while those edges move, so its depth changes by that edge's shift.", "With r²SCAN, VASP also relaxed the states that are stable or nearly so in a larger supercell, of 96 atoms whose images lie 13.5 Å apart, and corrected them likewise. That changed their energies by −0.04 eV at 0. The results include those changes, while the structures and any other state's energy are the first cell's. Counting from the valence-band top, the first cell alone gave no level in the gap.", "The defect is neutral at every Fermi level, with no level in the gap.", "At a charge of 0, it has 4 Si at 2.01 Å, where Ge had 4 Si at 2.39 Å.", "These energies put the crystal 8 meV per atom above its competing phases of other formulas, which is within the functional's error, so it is taken as level with them, which narrows the chemical potentials' range or fixes them.", "The remaining notes are on the crystal's structure and ground state.", "At its size, the gap in r²SCAN is typically 20 to 40% too narrow, by our tests, and can be under half the real one."]}, "run_times": {"this_property": ["Our DFT code, r²SCAN single point (4 atoms, 108 k-points): 3 s on 4 vCPUs (AMD EPYC).", "Our DFT code, HSE06 single point with band energies (4 atoms, 245 k-points, bands at 4 k-points): 32 s on 16 vCPUs (AMD EPYC).", "Our DFT code, r²SCAN single point with band energies (4 atoms, 216 k-points, bands at 4 k-points): 5 s on 4 vCPUs (AMD EPYC).", "Our DFT code, r²SCAN DFPT Γ-point phonons, permittivity and Born charges with their ground state (4 atoms, 256 k-points, 1,372-point k-mesh for the density and further k-points of its own for the field's response): 28 s on 4 vCPUs (AMD EPYC).", "pydefect, finite-size charge corrections, 11 runs: 2 s each on 4 vCPUs (AMD EPYC), summing to 22 s.", "Its runs, timed or not, include those on the perfect crystal, and any on an element, but not those behind its hull of competing phases."]}}